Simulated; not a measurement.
{"formula": "LiSr2(CN2)I3", "space_group": "Fd-3m", "property": "electric field gradients and quadrupole couplings", "method": {"name": "r²SCAN", "program": "dft", "known_error": "In our tests on 74 crystals, 83 quadrupole couplings of various elements lay typically 10% from the measured ones, and within 25% four times in five, though small ones can be far off."}, "notes": ["The gradients are for atoms at rest. Vzz is the tensor's principal value of largest size. A coupling is the size of eQVzz/h, for the isotope's tabulated quadrupole moment Q (Stone, IAEA, INDC(NDS)-0833, 2021).", "Spin–orbit coupling is left out, which can move the gradients at and beside I. In our tests it moved some heavy elements' by next to nothing, and Bi's in Bi₂Se₃ by over half.", "The remaining notes are on the crystal's structure and ground state.", "The gap in r²SCAN is typically 20 to 30% too narrow, by our tests.", "With spin–orbit coupling a gap in r²SCAN is usually too narrow, so it needn't be nearer the real one than the gap without."], "caution": "The crystal's structure or ground state is in some doubt; see the notes after the results.", "structure": {"origin_choice": 2, "cell": {"a": 15.328}, "sites": [["Li", "16c", 0, 0, 0], ["Sr", "32e", 0.283, 0.283, 0.283], ["C", "16d", 0.5, 0.5, 0.5], ["N", "32e", 0.4536, 0.4536, 0.4536], ["I", "48f", 0.3235, 0.125, 0.125]], "relaxed_in": "r²SCAN", "starting_structure": "a measured one from the Crystallography Open Database"}, "values": {"sites": {"Li": {"Vzz_1e21_V_per_m2": 0.0}, "Sr": {"Vzz_1e21_V_per_m2": -2.89, "asymmetry": 0.0, "isotope": "87Sr", "quadrupole_coupling_size_MHz": 21.3, "highest_NQR_line_MHz": 3.56}, "C": {"Vzz_1e21_V_per_m2": -4.16, "asymmetry": 0.0}, "N": {"Vzz_1e21_V_per_m2": 1.5, "asymmetry": 0.0, "isotope": "14N", "quadrupole_coupling_size_MHz": 0.741, "highest_NQR_line_MHz": 0.556}, "I": {"Vzz_1e21_V_per_m2": 3.55, "asymmetry": 0.7, "Vzz_axis": "along ⟨110⟩", "isotope": "127I", "quadrupole_coupling_size_MHz": 59.0, "highest_NQR_line_MHz": 16.4}}}, "ground_state": {"method": "r²SCAN", "program": "dft", "energy_above_hull_meV_per_atom": 0, "magnetic_order": "none"}, "notes_on_the_results": {"notes": ["By Löwdin's projections, I's p orbital along the axis of Vzz holds 1.80 electrons, and the two across it 1.84 each on average. These counts move charge from anions to cations, so they compare only between sites with like neighbours, and to about 0.03 electron. In our tests an imbalance of under 0.2 electron followed the gradient poorly.", "At Li, Vzz is under 0.005 in size, and is counted as zero.", "The remaining notes are on the crystal's structure and ground state.", "The ground state's band edges weren't searched for again with spin–orbit coupling, so its gap with that may be too wide."]}, "run_times": {"this_property": ["r²SCAN single point with electric field gradients (36 atoms, 4×4×4 k-mesh): 12 s on 16 vCPUs (AMD EPYC).", "r²SCAN single point (36 atoms, 4×4×4 k-mesh): 20 s on 16 vCPUs (AMD EPYC).", "Together these used 8.5 vCPU-minutes."]}}